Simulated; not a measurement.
{"formula": "LaTmS3", "space_group": "P2_1/m", "property": "elastic stiffness", "method": {"name": "r²SCAN, from the stresses under strains of about 1% with the atoms relaxed, at 0 K", "program": "our DFT code", "known_error": "In our tests of r²SCAN on semiconductors and insulators without moments, the bulk modulus was typically 6% from the measured one (167 crystals), and the shear modulus 4%, mostly too high (57)."}, "notes": ["The constants are the independent ones, in Voigt's notation, with x along a and y in the plane of a and b.", "The first three moduli are a polycrystal's, as Hill's means of Reuss's and Voigt's bounds, and they give the sound speeds and the Debye temperature. The hydrostatic bulk modulus is a single crystal's, in the limit of zero pressure. The minimum conductivity is Cahill's estimate of what vibrations alone would carry in the same solid fully disordered, at high temperature, and isn't the crystal's.", "An elastically stable crystal can still have unstable vibrations.", "With 4f held in the core, any softening from those electrons' order or their response to a strain is left out. In our tests on 19 such crystals of trivalent lanthanides, eight of them elements, the bulk modulus was typically 4% from the measured one.", "The remaining notes are on the crystal's structure and ground state.", "A real form can lie above another if it is made at high pressure or temperature. DFT can also misrank two forms, as r²SCAN puts rutile above anatase, and hcp Co above bcc.", "Tm is calculated as trivalent, with its 4f electrons held in the core, so their moment and levels are left out. Its PAW file is pslibrary's, regenerated with an added f projector that was set by agreement with VASP.", "Tm's empty 4f level may really lie below the conduction band, and narrow the gap."], "structure": {"cell": {"a": 11.059, "b": 3.995, "c": 21.567, "beta": 101.27}, "sites": [["La", "2e", 0.0912, 0.25, 0.3656], ["La", "2e", 0.2, 0.25, 0.0359], ["La", "2e", 0.3098, 0.25, 0.2339], ["La", "2e", 0.699, 0.25, 0.2654], ["Tm", "2e", 0.028, 0.25, 0.8497], ["Tm", "2e", 0.1828, 0.25, 0.5465], ["Tm", "2e", 0.4472, 0.25, 0.9168], ["Tm", "2e", 0.5219, 0.25, 0.5867], ["S", "2e", 0.0349, 0.25, 0.2296], ["S", "2e", 0.1253, 0.25, 0.6618], ["S", "2e", 0.2535, 0.25, 0.8262], ["S", "2e", 0.3659, 0.25, 0.4648], ["S", "2e", 0.4564, 0.25, 0.1342], ["S", "2e", 0.4922, 0.25, 0.7192], ["S", "2e", 0.6414, 0.25, 0.0138], ["S", "2e", 0.6566, 0.25, 0.4022], ["S", "2e", 0.7463, 0.25, 0.6716], ["S", "2e", 0.7954, 0.25, 0.8648], ["S", "2e", 0.9127, 0.25, 0.534], ["S", "2e", 0.9424, 0.25, 0.058]], "relaxed_in": "r²SCAN", "starting_structure": "a calculated one from the Materials Project"}, "values": {"bulk_modulus_GPa": 80.4, "shear_modulus_GPa": 38.7, "young_modulus_GPa": 100, "poisson_ratio": 0.29, "elastically_stable": true, "elastic_constants_GPa": {"C11": 125, "C12": 51.9, "C13": 54.7, "C22": 152, "C23": 55.5, "C33": 126, "C44": 47.3, "C55": 30.7, "C66": 38.8, "C15": -5.3, "C25": -4.1, "C35": 1.9, "C46": -2.4}, "density_g_per_cm3": 5.74, "hydrostatic_bulk_modulus_GPa": 80.0, "bulk_modulus_bounds_GPa": [80.0, 80.8], "shear_modulus_bounds_GPa": [38.1, 39.4], "universal_anisotropy_index": 0.18, "bulk_over_shear_modulus": 2.08, "young_moduli_along_x_y_z_GPa": [94.2, 119, 93.2], "linear_compressibilities_along_x_y_z_per_TPa": [4.73, 3.41, 4.36], "longitudinal_sound_speed_km_per_s": 4.79, "transverse_sound_speed_km_per_s": 2.6, "mean_sound_speed_km_per_s": 2.9, "debye_temperature_K": 302, "minimum_lattice_thermal_conductivity_W_per_m_K": 0.68}, "ground_state": {"method": "r²SCAN", "program": "our DFT code", "energy_above_hull_meV_per_atom": 6, "magnetic_order_without_4f_moments": "none"}, "notes_on_the_results": {"notes": ["The remaining notes are on the crystal's structure and ground state.", "The crystal lies 6 meV per atom above another structure of this formula, a measured one (COD 4001294) in space group Pnma.", "At its size, the gap in r²SCAN is typically 20 to 40% too narrow, by our tests, and can be under half the real one."]}, "run_times": {"this_property": ["Our DFT code, r²SCAN relaxation in a fixed cell for the elastic constants, 9 runs (40 atoms, 24 k-points): from 35 s (5 steps) to 2.3 min (6 steps) on 16 vCPUs, summing to 13 min."]}}